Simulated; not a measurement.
{"formula": "YbNi4Ga", "space_group": "Cmmm", "property": "relaxed structure and formation energy", "method": {"name": "r²SCAN", "program": "our DFT code", "known_error": "On alloys and other crystals with few anions or none in our tests, it missed measured formation enthalpies by 0.05 eV per atom and volumes by 1.5% on average. Its competing phases and elements may have used any of our builds. Put on one zero, their energies agreed within 0.13 meV per atom in nine of ten, but about one magnetic run in fifty ended in another state."}, "notes": ["One compound that might be among its lowest competing phases, Yb₂Ni₅Ga₅ (structure by analogy, space group Pm, with 36 atoms in its primitive cell), went uncalculated, so the energy above the hull may be too low.", "A learned potential took the relaxation's first steps, and DFT finished it. No distortion of lower symmetry was looked for, except any that an order of spins or orbitals brings, so the crystal may be unstable against one.", "The values with spin–orbit coupling rest on a further run, with no atom moved and the spins started along c. All the others leave it out. In our tests on six compounds, our DFT code and VASP differed by 0.01 eV per atom on average in the coupling's effect on the formation energy.", "The hull is built from a list of measured and predicted phases of these elements, in the same method. Most of those were relaxed by a learned potential and then loosely by DFT, which in a few left the potential's cell as it was.", "In our tests the cohesive energies of 22 transition metals missed by 0.4 eV per atom on average, and a compound carries its elements' errors in proportion.", "The states at the Fermi level are averaged over about 0.1 eV.", "A label such as Ni1 counts that element's sites, in the structure's order.", "The formation energy is relative to fcc Yb, ferromagnetic fcc Ni and α-Ga.", "r²SCAN binds trivalent Yb too weakly, by about 0.6 eV for each Yb atom beyond its usual error, and divalent YbCl₂ by 0.4, in our tests against measurement. It also puts Yb's filled 4f levels too high, which narrows the gap of a compound of divalent Yb or closes it.", "r²SCAN can give a metal moments that are too large, or that the real one lacks, and can choose the wrong order."], "caution": "Some of these results are doubtful; see the notes after them.", "structure": {"cell": {"a": 4.925, "b": 8.418, "c": 3.955}, "sites": [["Yb", "2a", 0, 0, 0], ["Ni", "4f", 0.25, 0.25, 0.5], ["Ni", "4i", 0, 0.3291, 0], ["Ga", "2c", 0.5, 0, 0.5]], "relaxed_in": "r²SCAN", "before_relaxation": {"source": "a guess, made by putting other elements into another crystal's structure, and relaxing or resizing it with learned potentials", "space_group": "Cmmm", "cell": {"a": 4.925, "b": 8.44, "c": 3.928}, "sites": [["Yb", "2a", 0, 0, 0], ["Ni", "4f", 0.25, 0.25, 0.5], ["Ni", "4i", 0, 0.3307, 0], ["Ga", "2c", 0.5, 0, 0.5]]}}, "values": {"formation_energy_eV_per_atom": -0.39, "energy_above_hull_meV_per_atom": 0, "cohesive_energy_eV_per_atom": 4.3, "band_gap_eV": 0.0, "states_at_fermi_level_per_eV_per_atom": 1.18, "unenhanced_sommerfeld_coefficient_mJ_per_K2_per_mol_of_atoms": 2.78, "density_g_per_cm3": 9.67, "volume_Å3_per_atom": 13.66, "magnetic_order": "antiferromagnetic", "kind_of_order_is_decided_in_this_method": true, "net_moment_μB_per_formula_unit": 0.0, "formation_energy_with_spin_orbit_eV_per_atom": -0.406, "band_gap_with_spin_orbit_eV": 0.0, "states_at_fermi_level_with_spin_orbit_per_eV_per_atom": 1.33, "dimensions_of_bonding": 3, "is_polar": false, "nearest_neighbours_Å": {"Ni–Ni": 2.42, "Ni–Ga": 2.44, "Yb–Ni": 2.77}, "neighbours": {"Yb": "14 Ni (2 at 2.77, 4 at 2.85 and 8 at 3.14 Å) and 4 Ga at 3.16 Å", "Ni1": "6 Ni (4 at 2.42 and 2 at 2.46 Å), 2 Ga at 2.44 Å and 4 Yb at 3.14 Å [icosahedron]", "Ni2": "7 Ni (4 at 2.42, 2 at 2.80 and 1 at 2.88 Å), 2 Ga at 2.45 Å and 3 Yb (1 at 2.77 and 2 at 2.85 Å)", "Ga": "8 Ni (4 at 2.44 and 4 at 2.45 Å) and 4 Yb at 3.16 Å [icosahedron]"}, "shortest_distances_of_other_pairs_Å": {"Yb–Yb": 3.95, "Ga–Ga": 3.95}, "lowest_mixture_of_other_formulas": [{"formula": "Yb2Ni9Ga", "space_group": "Cmmm", "share_of_atoms": 0.667, "formation_energy_eV_per_atom": -0.29, "structure_is_by_analogy": true}, {"formula": "YbNi3Ga2", "space_group": "P6/mmm", "share_of_atoms": 0.333, "formation_energy_eV_per_atom": -0.511, "structure_is_from": "the Materials Project"}], "energy_above_that_mixture_meV_per_atom": -26}, "notes_on_the_results": {"notes": ["Another structure of this formula, one built by analogy with a form of TbCo₄Ga, in space group P6/mmm, is level with the crystal, and has nearly the same volume.", "The relaxed crystal is itself among the listed phases, one built by analogy with a form of CeNi₄Ga.", "Spin–orbit coupling's change in the states at the Fermi level is so large that it may come from a sharp peak in the density of states, and is then unreliable."]}, "run_times": {"relaxation_and_ground_state": ["The learned potential PET-OMat, first guess at the structure, which DFT may not use (6 atoms): 8 s on 4 vCPUs (Intel Xeon).", "Our DFT code, r²SCAN single point, 5 runs (6 atoms, spin-polarised): from 18 s (120 k-points) to 2.5 min (1,100 k-points) on 4 vCPUs (AMD EPYC), summing to 5.4 min.", "Our DFT code, r²SCAN single point, 2 runs (spin-polarised): 47 s (6 atoms, 1,188 k-points) and 55 s (12 atoms, 288 k-points, light settings) on 16 vCPUs (AMD EPYC).", "Our DFT code, r²SCAN relaxation (6 atoms, 504 k-points, spin-polarised, 6 steps): 56 s on 16 vCPUs (AMD EPYC).", "Our DFT code, r²SCAN single point (6 atoms, 576 k-points, light settings): 5 s on 4 vCPUs (AMD EPYC).", "Our DFT code, r²SCAN single point, 5 runs (12 atoms, spin-polarised): from 9 s (336 k-points, light settings) to 56 s (594 k-points) on 16 vCPUs, summing to 1.8 min.", "Our DFT code, r²SCAN single point with band energies, 2 runs (12 atoms, 594 k-points, spin-polarised): 76 s (bands at 187 k-points) and 88 s (bands at 188 k-points) on 16 vCPUs (Intel Xeon).", "Our DFT code, r²SCAN single point with density of states (12 atoms, 126 k-points, 1,008-point k-mesh for the density of states, spin-polarised): 38 s on 16 vCPUs (Intel Xeon).", "Our DFT code, r²SCAN+SOC single point with density of states (12 atoms, 126 k-points, 1,008-point k-mesh for the density of states): 3.1 min on 16 vCPUs (Intel Xeon).", "Together these used 3.3 vCPU-hours."]}}